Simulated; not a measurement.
{"formula": "Zr3CN2", "space_group": "Immm", "property": "Raman spectrum", "method": {"name": "harmonic modes at Γ, from force constants by perturbation theory in r²SCAN", "program": "The DFT code, with our own scripts for the modes and their symmetries", "known_error": "In our tests on 8 metals, half of 23 measured Raman lines were met within 2.1%, but three were 13 to 15% off."}, "notes": ["Only a few kinds of bond are examined in naming a mode's motion, so it may also stretch others.", "The lines' areas aren't calculated.", "The k-points can move a metal's low modes far: in our tests a denser mesh raised one by half in one metal, and made a large imaginary one real in another."], "caution": "Some of these results are doubtful; see the notes after them.", "structure": {"cell": {"a": 3.273, "b": 4.622, "c": 9.837}, "sites": [["Zr", "2a", 0, 0, 0], ["Zr", "4i", 0, 0, 0.3359], ["C", "2d", 0.5, 0, 0.5], ["N", "4j", 0.5, 0, 0.1656]], "relaxed_in": "r²SCAN", "starting_structure": "a calculated one from the Alexandria database"}, "values": {"lines_allowed_by_symmetry": 6, "strongest_line_cm-1": null, "strongest_line_percent_of_area": null, "strongest_line_efficiency_1e-9_per_cm_per_sr": null, "total_efficiency_1e-9_per_cm_per_sr": null, "lines": [{"frequency_cm-1": 185, "symmetry": "B2g", "kinetic_energy_and_motion": "Zr 100%"}, {"frequency_cm-1": 223, "symmetry": "B3g", "kinetic_energy_and_motion": "Zr 100%"}, {"frequency_cm-1": 239, "symmetry": "Ag", "kinetic_energy_and_motion": "Zr 100%"}, {"frequency_cm-1": 441, "symmetry": "B3g", "kinetic_energy_and_motion": "N 100%; stretches Zr–N"}, {"frequency_cm-1": 477, "symmetry": "B2g", "kinetic_energy_and_motion": "N 100%; stretches Zr–N"}, {"frequency_cm-1": 482, "symmetry": "Ag", "kinetic_energy_and_motion": "N 100%; stretches Zr–N"}], "optical_modes_by_where_symmetry_allows_them": {"Raman": "2Ag + 2B2g + 2B3g", "infrared": "3B1u + 3B2u + 3B3u"}}, "ground_state": {"method": "r²SCAN", "program": "dft", "energy_above_hull_meV_per_atom": 0, "magnetic_order": "none"}, "notes_on_the_results": {"notes": ["In r²SCAN the crystal has no gap, so any laser would be in resonance.", "A separate calculation of its harmonic spectrum, by frozen waves, found no imaginary mode at its own wavevectors."]}, "run_times": {"this_property": ["r²SCAN DFPT Γ-point phonons with their ground state (6 atoms, 1,125 k-points): 7.8 min on 16 vCPUs (Intel Xeon)."]}}